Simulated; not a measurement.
{"formula": "Nb3BP", "space_group": "Cmcm", "property": "relaxed structure and formation energy", "method": {"name": "r²SCAN", "program": "dft", "known_error": "On compounds other than oxides and halides in our tests, it missed measured formation enthalpies by 0.06 eV per atom and volumes by 1.6% on average. Its competing phases and elements may have used any of our builds. Put on one zero, their energies agreed within 0.13 meV per atom in nine of ten, but about one magnetic run in fifty ended in another state."}, "notes": ["A learned potential took the relaxation's first steps, and DFT finished it. No distortion of lower symmetry was looked for, except any that an order of spins or orbitals brings, so the crystal may be unstable against one.", "The hull is built from a list of measured and predicted phases of these elements, in the same method. Most of those were relaxed by a learned potential and then loosely by DFT, which in a few left the potential's cell as it was.", "In our tests the cohesive energies of 22 transition metals missed by 0.4 eV per atom on average, and a compound carries its elements' errors in proportion.", "The states at the Fermi level are averaged over about 0.1 eV.", "A label such as Nb1 counts that element's sites, in the structure's order.", "Our list of phases has no other structure of this formula, so none was compared."], "structure": {"cell": {"a": 3.376, "b": 10.408, "c": 8.298}, "sites": [["Nb", "4c", 0, 0.068, 0.25], ["Nb", "8f", 0, 0.3613, 0.0617], ["B", "4a", 0, 0, 0], ["P", "4c", 0, 0.7448, 0.25]], "relaxed_in": "r²SCAN", "before_relaxation": {"source": "a calculated one from the Open Quantum Materials Database", "space_group": "Cmcm", "cell": {"a": 3.382, "b": 10.518, "c": 8.296}, "sites": [["Nb", "4c", 0, 0.0712, 0.25], ["Nb", "8f", 0, 0.3623, 0.0619], ["B", "4a", 0, 0, 0], ["P", "4c", 0, 0.7463, 0.25]]}}, "values": {"formation_energy_eV_per_atom": -0.805, "energy_above_hull_meV_per_atom": 99, "cohesive_energy_eV_per_atom": 6.58, "band_gap_eV": 0.0, "states_at_fermi_level_per_eV_per_atom": 0.46, "unenhanced_sommerfeld_coefficient_mJ_per_K2_per_mol_of_atoms": 1.08, "density_g_per_cm3": 7.3, "volume_Å3_per_atom": 14.58, "magnetic_order": "none", "dimensions_of_bonding": 3, "is_polar": false, "nearest_neighbours_Å": {"Nb–B": 2.19, "Nb–P": 2.5}, "neighbours": {"Nb1": "2 B at 2.19 Å (142° apart), 2 P at 2.50 Å and 12 Nb at 3.15 to 3.43 Å [1 more P at 3.36 Å]", "Nb2": "2 B at 2.28 Å (96° apart), 3 P (2 at 2.60 and 1 at 2.81 Å) and 11 Nb at 3.04 to 3.43 Å", "B": "6 Nb (2 at 2.19 and 4 at 2.28 Å)", "P": "8 Nb (2 at 2.50, 4 at 2.60 and 2 at 2.81 Å)"}, "lowest_mixture_of_other_formulas": [{"formula": "Nb5P3", "space_group": "Pnma", "share_of_atoms": 0.4, "formation_energy_eV_per_atom": -0.985, "structure_is_from": "the Materials Project"}, {"formula": "Nb5B2P", "space_group": "I4/mcm", "share_of_atoms": 0.4, "formation_energy_eV_per_atom": -0.852, "structure_is_from": "OQMD"}, {"formula": "NbB", "space_group": "Cmcm", "share_of_atoms": 0.2, "formation_energy_eV_per_atom": -0.851, "structure_is_from": "the Materials Project"}], "energy_above_that_mixture_meV_per_atom": 99}, "notes_on_the_results": {"notes": ["Through its 2 P, Nb1 shares edges with 2 Nb, and corners with 10 Nb (Nb–P–Nb 73 to 141°). Through its 3 P, Nb2 shares edges with 4 Nb, and corners with 13 Nb (Nb–P–Nb 73 to 141°). That count leaves out B.", "The formation energy is relative to bcc Nb, α-rhombohedral B and black P (measured enthalpies usually start from red P or else from white P, which lies higher).", "No lower state came from starting with parallel spins."]}, "run_times": {"relaxation_and_ground_state": ["The learned potential PET-MAD, first guess at the structure, which DFT may not use (10 atoms): 11 s on 4 vCPUs (Intel Xeon).", "r²SCAN single point, 5 runs (10 atoms): from 7 s (288 k-points, light settings) to 32 s (288 k-points, spin-polarised, light settings) on 4 vCPUs, summing to 94 s.", "r²SCAN relaxation (10 atoms, 288 k-points, 5 steps): 8 s on 16 vCPUs (AMD EPYC).", "r²SCAN single point with band energies (10 atoms, 288 k-points, bands at 274 k-points): 8 s on 16 vCPUs (AMD EPYC).", "Together these used 11 vCPU-minutes."]}}